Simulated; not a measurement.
{"material": "amorphous In₃₆Zn₃₆Sn₂₈ oxide", "nominal_atomic_percent": {"In": 14.63, "O": 59.35, "Sn": 11.38, "Zn": 14.63}, "how_its_cells_were_made": "The learned potential PET-MAD-S 1.6 cooled 6 melts of about 96 atoms (starting temperature 3100 to 3900 K) at 75 to 240 K/ps, with its pressure corrected to DFT's, to 45% of their starting temperature, and then to 300 K in a few ps. VASP, in r²SCAN+rVV10 without spin, then relaxed each glass's atoms and volume at 0 K. Springs kept the hot anions from pairing. So fast a quench leaves more disorder than a real glass has, and the composition may really crystallise or unmix.", "cell": "Number 4 of 6. One cell's values scatter about the glass's.", "atoms_in_the_cell": {"In": 14, "O": 57, "Sn": 11, "Zn": 14}, "structure": {"method": "A learned potential's quench, last relaxed in r²SCAN+rVV10 by our DFT code.", "cubic_cell_side_angstrom": 10.639, "positions_angstrom": {"In": [[8.25, 9.94, 9.38], [6.17, 5.6, 0.36], [5.94, 0.1, 7.19], [1.94, 9.6, 0.9], [10.31, 7.28, 0.45], [3.33, 6.6, 1.78], [8.25, 1.13, 1.16], [6.96, 8.71, 1.6], [1.5, 5.79, 5.24], [1.92, 0.56, 5.68], [9.24, 0.72, 6.53], [2.74, 2.26, 2.45], [1.78, 6.46, 9.07], [6.91, 0.38, 4.11]], "O": [[2.89, 9.52, 4.88], [7.03, 1.95, 2.68], [7.46, 2.69, 10.59], [9.67, 9.72, 7.87], [10.46, 7.26, 4.73], [6.92, 5.97, 5.03], [7.72, 0.99, 8.01], [1.44, 9.73, 7.09], [10.2, 9.87, 5.15], [4.87, 7.71, 5.6], [3.8, 7.0, 8.73], [6.58, 8.89, 8.34], [3.0, 6.5, 3.93], [5.67, 9.83, 2.94], [8.74, 7.32, 7.01], [1.59, 1.39, 9.2], [9.73, 2.63, 1.76], [1.18, 8.6, 9.89], [4.14, 9.72, 7.73], [6.26, 6.27, 7.7], [8.31, 3.75, 7.68], [0.33, 8.61, 1.96], [5.3, 7.07, 2.97], [8.48, 10.21, 2.68], [4.41, 2.28, 1.18], [3.26, 8.62, 2.06], [7.16, 9.56, 5.75], [0.34, 1.81, 6.25], [7.95, 5.47, 10.08], [3.09, 1.95, 7.0], [9.8, 0.48, 10.42], [2.89, 1.93, 4.39], [8.92, 4.29, 4.57], [3.72, 4.97, 6.08], [1.15, 4.25, 3.84], [5.3, 1.41, 8.89], [1.57, 7.15, 6.9], [5.37, 1.05, 5.44], [7.09, 4.82, 2.14], [10.36, 3.54, 9.84], [5.41, 4.22, 9.49], [9.73, 5.65, 1.83], [5.75, 3.54, 6.91], [8.27, 1.68, 5.05], [0.64, 4.46, 6.79], [4.98, 3.86, 4.02], [2.8, 4.49, 8.81], [3.8, 10.09, 10.35], [4.38, 4.96, 1.24], [5.57, 7.65, 0.31], [6.82, 10.42, 0.28], [10.36, 6.37, 9.09], [1.62, 6.22, 0.65], [1.48, 0.83, 1.57], [8.48, 8.2, 10.58], [1.84, 3.42, 1.0], [8.16, 7.69, 3.08]], "Sn": [[0.47, 2.03, 0.21], [8.35, 5.75, 3.34], [4.28, 8.71, 3.77], [10.52, 8.33, 6.55], [4.35, 2.75, 5.61], [6.83, 2.83, 8.72], [6.83, 7.69, 6.41], [4.82, 8.63, 9.36], [4.59, 5.18, 7.92], [4.86, 5.82, 4.51], [9.79, 8.86, 3.48]], "Zn": [[3.04, 8.52, 6.63], [5.2, 0.84, 0.22], [0.03, 3.4, 5.21], [3.4, 0.79, 8.68], [8.34, 6.84, 8.88], [3.55, 3.78, 10.55], [0.8, 4.76, 1.99], [8.73, 2.66, 3.46], [8.88, 4.12, 0.45], [7.52, 4.34, 6.07], [0.71, 10.23, 8.87], [1.62, 3.05, 7.8], [5.76, 3.33, 2.25], [9.93, 4.59, 8.27]]}}, "density": {"method": "The volume that VASP's r²SCAN+rVV10 gave after the learned potential's quench.", "known_error": "It was 4% from the measured density (root mean square) in 45 oxide glasses and dense films.", "g_per_cm3": 6.54}, "thermal_conductivity": {"method": "Calculated by the harmonic theory of Allen and Feldman, in r²SCAN+rVV10 without spin, by our plane-wave PAW DFT code. That relaxed the cell's atoms again at its volume, to 0.003 eV/Å, and found its force constants by perturbation theory, at 500 eV and Γ. They were interpolated to 4×4×4 wavevectors, with the long-ranged forces of the Born charges. A mode's diffusivity sums its couplings to the others by the heat flux, and we gave that sum's delta function a Gaussian's standard deviation of 1 meV, which is four spacings of the lower half of the modes. The modes have Bose–Einstein statistics, and the structure is frozen at every temperature. Anharmonicity, the long free paths of sound waves, any electrons' heat and a film's interfaces are left out.", "known_error": "It usually reads low, and it failed its check on films. For about 55 bulk oxide glasses at room temperature, it gave a median 0.8 of the measured value, and 0.65 to 1.1 for eight in ten. About a quarter of those were measured as diffusivities, which we multiplied by our own heat capacities. For 19 oxide and nitride films the median was 0.8 too, but that range was 0.5 to 1.6, and it predicted the changes between one laboratory's films no better than assuming none. In–Zn and In–Ga–Zn oxides read 0.45 to 0.75, and no oxide of Hf or Zr could be checked. Other temperatures are nearly unchecked, and the cold values can be much lower still, as Si₃N₄'s was at 100 K.", "at_300_k_w_per_m_k": 0.827, "along_x_y_and_z_at_300_k_w_per_m_k": [0.822, 0.849, 0.81], "by_temperature_w_per_m_k": {"100 K": 0.464, "150 K": 0.613, "200 K": 0.713, "250 K": 0.781, "300 K": 0.827, "400 K": 0.882, "500 K": 0.912, "600 K": 0.929}}, "dielectric_response": {"method": "Perturbation theory in r²SCAN+rVV10 by our DFT code, on a shifted 2×2×2 mesh, with the ions' part from the harmonic modes at Γ. One soft mode can dominate that part in a cell.", "known_error": "These weren't themselves checked against measurements. In 356 oxide cells both constants were a median 2% above those of a method in VASP, whose static constant erred by about 25% against measured oxides. That one was 1.6 to 1.8 times too high for five of nine films with much La or Zr, and only 0.4 to 0.6 of the four highest measured constants, those of Nb₂O₅, SrTa₂O₆, LaLuO₃ and a bismuth borate.", "electronic_dielectric_constant": 4.41, "static_dielectric_constant": 17.2, "mean_born_charges_e": {"In": 3.27, "O": -2.12, "Sn": 3.98, "Zn": 2.22}}, "notes_on_the_results": {"remarks": ["2 of the 6 melts showed Bragg peaks at first, and ended amorphous only when cooled again, faster."]}, "run_times": ["r²SCAN+rVV10 relaxation, perturbation theory with a field and Allen–Feldman sums in our DFT code (96 atoms): 704 s on 16 vCPUs (AMD EPYC)."]}